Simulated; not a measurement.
{"subject": "Si₃Ge with C on 1.04% of the Si sites (3.8×10²⁰ cm⁻³)", "series": ["Dopants on 1.04% of the Si sites of Si₃Ge (3.8×10²⁰ cm⁻³)", "C on Si in Si₃Ge"], "host": {"name": "Si₃Ge", "space_group": "P-4m2", "conventional_vectors_ang": {"a": [0.0, -3.886, 0.0], "b": [3.886, 0.0, 0.0], "c": [0.0, 0.0, 5.493]}, "about": "Its lattice was relaxed beforehand in our DFT code, with r²SCAN. It's an ordered model of an alloy whose real crystals are usually disordered.", "conduction_edge_at": "M", "valence_edge_at": "Γ"}, "cell": {"about": "One neutral dopant in a periodic cell with the undoped lattice, so the dopants form an ordered array, all of them substitutional, with no pairs, clusters or compensating defects. It doesn't show whether so much can be dissolved, or how much of it would be active in a real sample. In particular, one neutral dopant can't form a negative DX centre by taking another's electron.", "formula": "Ge32Si95C", "nearest_dopants_apart_ang": 15.5, "vectors_ang": [[7.771, 7.771, 10.985], [7.771, -7.771, -10.985], [-7.771, 7.771, -10.985]]}, "structure": {"method": "r²SCAN in VASP 6.6.1 (our patched build), on a k-mesh of 3×3×3, through Γ, with our own optimiser. PBEsol first relaxed 12 starts with no symmetry in a cell of 64 atoms: the dopant on each of the 2 distinct sites, and on the best one or two, with its neighbours moved out or in, with a bond broken in either of two ways, and shaken. r²SCAN then relaxed the lowest few there, each with the symmetry that it nearly had, and the best once more with no symmetry and a bond stretched. The lowest, and up to three others that might be lower at this concentration, were then relaxed in this cell. A form with less symmetry is taken only if it's lower by about 0.03 eV. In r²SCAN, a dopant whose valence differs from the replaced atom's began with a moment, and unless one is given lost it, or was lower without it. A hybrid's own relaxation, which wasn't run, might trap a carrier that this leaves free.", "site": "Si 1c, beside 4 Si", "point_group": "-42m", "keeps_the_site's_symmetry": true, "dopant's_move_ang": 0.0, "bonds_ang": ["Si 2.032", "Si 2.032", "Si 2.032", "Si 2.032"], "the_replaced_atom's_bonds_ang": ["Si 2.362", "Si 2.362", "Si 2.362", "Si 2.362"], "atoms_near_the_dopant_ang": ["C 0.000 0.000 0.000", "Si -1.671 0.000 -1.157", "Si 0.000 -1.671 1.157", "Si 0.000 1.671 1.157", "Si 1.671 0.000 -1.157", "Si 0.000 3.792 -0.009", "Si 3.792 0.000 0.009", "Si 0.000 -3.792 -0.009", "Si -3.792 0.000 0.009", "Ge -1.894 -1.901 -2.684", "Ge -1.901 -1.894 2.684", "Ge -1.894 1.901 -2.684", "Ge 1.901 -1.894 2.684", "Ge 1.894 -1.901 -2.684", "Ge -1.901 1.894 2.684", "Ge 1.901 1.894 2.684", "Ge 1.894 1.901 -2.684"], "other_forms": [{"energy_over_it_eV": 0.26, "site": "Si 2g, beside 2 Si and 2 Ge", "point_group": "mm2", "keeps_the_site's_symmetry": true, "dopant's_move_ang": 0.04, "bonds_ang": ["Si 2.007", "Si 2.007", "Ge 2.133", "Ge 2.133"]}], "notes": ["Another site or form lies close, and the other methods might prefer it."]}, "lattice_strain": {"method": "r²SCAN in VASP 6.6.1 (our patched build): the doped cell's stress, less the undoped cell's and corrected for the plane waves' cutoff and the forces left on its atoms, over the host's stiffness. This is the strain that would free the cell, to first order, averaged over the dopant's orientations. It includes the free carriers' own effect. The bands below are at the undoped lattice, and the gap's further change is the undoped host's under this strain, in r²SCAN.", "known_error": "Against measured lattices, for 17 dopants in Si, Ge, diamond, GaAs, GaSb and two oxides, the median error in the strain over the dopants' density was 0.25 Å³, or 9%, with every sign right, which passed our check. In those oxides, Nb's in SrTiO₃ was 1% too large, and Sn's in In₂O₃ 37% too small. It has no layered host.", "mean_linear_strain_percent": -0.308, "by_axis_percent": {"across c": -0.313, "along c": -0.296}, "linear_strain_over_the_dopants'_density_ang3": -8.16, "gap's_further_change_eV": -0.019}, "bands": {"method": "Each method is a self-consistent run in VASP 6.6.1 (our patched build) on the structure above, with a Gaussian smearing of 0.08 eV and no spin–orbit coupling. Our own script unfolds its orbitals by projecting them on the host's Bloch states. A doped cell's band edge is where most of the weight of the host's edge state has gone, so the dopant's own states may lie in the gap beyond it. Where the dopant splits degenerate states, an edge or valley is the mean of those that fold onto one k-point of the cell. Changes are from the same cell with no dopant, and an edge's own shift is against the mean potential at the cores of the host's atoms beyond the dopant's neighbours. A share on an atom is that of the weight within all the atoms' spheres. Carriers count as free where over half of their orbital (or 35%, if that gives a whole number of them) lies on the host's few states nearest the edge, or nearly all on its nearest dozen, and the edge itself holds some. Two filled orbitals that share one such state evenly count as one. The plane waves reach 430 eV, with the PAW files C_GW, Ge_GW and Si_GW. The array folds host states near the conduction edge onto each other, and the dopant's self-consistent potential mixes them. The scattering potential is the root-mean-square matrix element between those that first become nearly level, about 0.21 eV from the edge and 0.57 Å⁻¹ apart, times the cell's volume. Where a second band is nearly level at the same wavevector, the mean includes the element with it too, which may be zero by symmetry. In the Born approximation the rate of scattering between them goes as its square. It isn't a mobility, and says nothing of scattering between other states. It's left out where the dopant mixes them strongly with further levels.", "known_error": "For 11 isovalent dopants in tetrahedral hosts and In₂O₃, HSE06's change of gap, with the lattice free, always had the measured sign, and a median error of 0.02 eV, or 18% (15 to 34% in the meta-GGAs). It missed our check on the differences between one host's dopants. In our tests on F in ZnO and Al in Si, a cutoff of 620 eV with finer grids moved the meta-GGAs' change of gap, Fermi level and mass by at most 1%. For Al in 54 atoms of Si, a finer k-mesh moved HSE06's by 3%, 1% and under 1%. The array's shape matters. For 147 dopants in two shapes of cell, scaled to one concentration, r²SCAN's change of gap differed by a median of 0.012 eV (28% of it), and for one in ten by over 0.04 eV, or more than its own size.", "r²SCAN, a meta-GGA": {"k_mesh": "4×4×4, shifted off Γ", "spin": "It was run without spin.", "outcome": "It gives no free carriers.", "undoped_gap_eV": 0.553, "gap_change_eV": -0.019, "conduction_edge": {"shift_eV": -0.02, "weight_kept_percent": 98, "on_the_dopant_percent": 0.0}, "valence_edge": {"shift_eV": 0.0, "weight_kept_percent": 98, "on_the_dopant_percent": 0.6}, "gap_between_the_cell's_filled_and_empty_bands_at_the_k_points_run_eV": 0.534, "next_valleys": [{"band": "conduction", "at": "0.33 of the way from Γ to Z", "from_the_edge_when_undoped_eV": 0.189, "change_eV": 0.017}], "conduction_band_at_the_level_that_one_electron_for_each_dopant_would_reach": {"slope_over_the_undoped_band's": 1.02, "at_each_pair_of_k_points": [1.02, 1.02], "with_only_the_seven_nearest_put_down_to_the_array": 1.02, "with_the_array's_own_slowing": 0.99, "weight_kept_percent": 96, "on_the_dopant_percent": 0.1, "on_the_replaced_atom_when_undoped_percent": 0.3}, "scattering_potential_for_electrons_eV_ang3": 65.0}, "TASK, a meta-GGA made for band gaps": {"k_mesh": "4×4×4, shifted off Γ", "spin": "It was run without spin.", "outcome": "It gives no free carriers.", "undoped_gap_eV": 0.756, "gap_change_eV": -0.021, "conduction_edge": {"shift_eV": -0.022, "weight_kept_percent": 98, "on_the_dopant_percent": 0.0}, "valence_edge": {"shift_eV": -0.001, "weight_kept_percent": 98, "on_the_dopant_percent": 0.6}, "gap_between_the_cell's_filled_and_empty_bands_at_the_k_points_run_eV": 0.736, "next_valleys": [{"band": "conduction", "at": "0.33 of the way from Γ to Z", "from_the_edge_when_undoped_eV": 0.254, "change_eV": 0.021}], "conduction_band_at_the_level_that_one_electron_for_each_dopant_would_reach": {"slope_over_the_undoped_band's": 1.02, "at_each_pair_of_k_points": [1.02, 1.02], "with_only_the_seven_nearest_put_down_to_the_array": 1.02, "with_the_array's_own_slowing": 0.99, "weight_kept_percent": 96, "on_the_dopant_percent": 0.1, "on_the_replaced_atom_when_undoped_percent": 0.3}, "scattering_potential_for_electrons_eV_ang3": 85.0}, "LAK, a meta-GGA made for gaps and bonding": {"k_mesh": "4×4×4, shifted off Γ", "spin": "It was run without spin.", "outcome": "It gives no free carriers.", "undoped_gap_eV": 0.928, "gap_change_eV": -0.02, "conduction_edge": {"shift_eV": -0.018, "weight_kept_percent": 98, "on_the_dopant_percent": 0.0}, "valence_edge": {"shift_eV": 0.002, "weight_kept_percent": 98, "on_the_dopant_percent": 0.6}, "gap_between_the_cell's_filled_and_empty_bands_at_the_k_points_run_eV": 0.909, "next_valleys": [{"band": "conduction", "at": "0.33 of the way from Γ to Z", "from_the_edge_when_undoped_eV": 0.156, "change_eV": 0.014}], "conduction_band_at_the_level_that_one_electron_for_each_dopant_would_reach": {"slope_over_the_undoped_band's": 1.02, "at_each_pair_of_k_points": [1.02, 1.02], "with_only_the_seven_nearest_put_down_to_the_array": 1.02, "with_the_array's_own_slowing": 0.99, "weight_kept_percent": 96, "on_the_dopant_percent": 0.1, "on_the_replaced_atom_when_undoped_percent": 0.4}, "scattering_potential_for_electrons_eV_ang3": 63.0}, "no_result": {"HSE06": "It wasn't run in this cell."}, "agreement": "The methods agree on the number of free carriers. At the undoped lattice the gap narrows in r²SCAN, TASK and LAK."}, "run_times": ["PBEsol relaxation of a doped cell in VASP, 12 runs (64 atoms): 275 to 648 s each on 8 vCPUs (AMD EPYC, Intel Xeon).", "r²SCAN relaxation of a doped cell in VASP, 2 runs (64 atoms): 382 to 977 s each on 16 vCPUs (AMD EPYC, Intel Xeon).", "r²SCAN relaxation of a doped cell in VASP, 3 runs (64 to 128 atoms): 1,203 to 3,630 s each on 32 vCPUs (AMD EPYC, Intel Xeon).", "r²SCAN stress of the doped cell in VASP (128 atoms): 5,657 s on 32 vCPUs (AMD EPYC).", "r²SCAN stress of the undoped cell in VASP (128 atoms): 2,623 s on 32 vCPUs (AMD EPYC).", "r²SCAN bands of the doped cell in VASP (128 atoms): 2,467 s on 32 vCPUs (AMD EPYC).", "r²SCAN bands of the undoped cell in VASP (128 atoms): 1,735 s on 32 vCPUs (AMD EPYC).", "TASK bands of the doped cell in VASP (128 atoms): 3,141 s on 32 vCPUs (AMD EPYC).", "TASK bands of the undoped cell in VASP (128 atoms): 2,255 s on 32 vCPUs (AMD EPYC).", "LAK bands of the doped cell in VASP (128 atoms): 4,908 s on 32 vCPUs (Intel Xeon).", "LAK bands of the undoped cell in VASP (128 atoms): 2,212 s on 32 vCPUs (AMD EPYC)."]}